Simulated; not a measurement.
{"material": "Ag(001) on RuB₂(110) (ruthenium diboride structure)", "family": "metal films on borides", "design": {"metal": "Ag(001)", "substrate": "RuB2(110)"}, "interface": "Ag(001) on RuB₂(110) (ruthenium diboride structure)", "metal_structure": "fcc", "model": "A clean film on a clean face, at 0 K. It is strained to a common cell with at least six of its atoms to a layer, and never to a smaller one or a multiple of that, even where the two lattices match, so it usually meets the face at many different sites. The work of adhesion is the work to part them, or twice the metal's surface energy if that is less. The contact angle follows from it by the Young–Dupré equation.", "method": "r²SCAN+rVV10 with PAW at 450 eV, in the DFT code. The learned potential PET-MAD searched for the face's reconstruction and the film's placing, and DFT relaxed the lowest that it found, with the ceramic's lower half held and the film's outer layers rigid. There is no dipole correction. Each material's crystal and surface energy, and an insulator's band edges, were calculated once beforehand, and aren't among this design's timed runs.", "check_against_measurements": {"summary": "The work of adhesion was compared with published wetting, mostly read at second hand (Samsonov 1973, Passerone 2006 and 2007, and others). Nearly all is of liquid drops, whose works were divided by 0.78, the median ratio of the liquids' measured tensions to the calculated surface energies. On 18 pairs, changes were 1.21 J/m² off, against 1.36 for predicting none. All 18 were calculated to wet fully, though 13 were measured at over 90°, perhaps on oxidised faces. Each value is then twice the metal's surface energy, whatever the substrate. With one disputed pair, Cu on TiB₂, the method is no better than predicting no change. The height is unchecked. Those pairs are all on TiB₂, ZrB₂ and HfB₂, so the other borides are unchecked, as are films of Sb, Bi and compounds.", "properties": {"work of adhesion": {"bar": "missed, with an error in a change of 1.21 J/m² where at most 0.45 was allowed, and 55% of signs right where 80% were needed", "least_change_taken_as_resolved": "1.3 J/m²"}}}, "caution": "Some of these results are doubtful; see the notes after them.", "work_of_adhesion_J_per_m2": 2.56, "work_to_part_J_per_m2": 2.56, "work_to_part_before_sides_relax_J_per_m2": 2.63, "work_to_part_by_PET_MAD_J_per_m2": 2.15, "given_back_as_sides_relax_J_per_m2": {"film": 0.03, "ceramic": 0.05}, "contact_angle_degrees": 13, "metal_surface_energy_J_per_m2": 1.29, "ceramic_surface_energy_mean_of_both_faces_J_per_m2": 2.53, "first_layer_above_highest_ceramic_atom_angstrom": 2.01, "first_layer_to_nearest_ceramic_atom": {"Ag–B": {"least_angstrom": 2.26, "mean_angstrom": 2.41, "film_atoms": 8, "film_atoms_near_the_least": 6, "near_means_within_angstrom": 0.35}, "Ag–Ru": {"least_angstrom": 2.87, "mean_angstrom": 2.93, "film_atoms": 8, "film_atoms_near_the_least": 8, "near_means_within_angstrom": 0.35}}, "in_the_top_angstrom_of_a_cell_of_the_bare_face": "4 B and 2 Ru", "area_angstrom2": 65.9, "film_principal_strains": [0.0501, -0.0549], "angle_as_laid_between_film_shortest_in_plane_bond_and_face_shortest_repeat_degrees": 0.0, "k_mesh": [5, 2, 1], "crystals": ["RuB₂ is indexed in Pmmn, with a = 2.862 Å, b = 4.634 Å, c = 4.035 Å, as DFT relaxed it. It started from the Crystallography Open Database's entry 1510818, which PET-MAD relaxed first."], "structure_relaxed_by_PET_MAD": {"cell_angstrom": [[-5.447, 0.0, 0.0], [0.0, -12.104, 0.0], [0.0, 0.0, 27.317]], "elements": ["B", "B", "B", "B", "B", "B", "Ru", "Ru", "Ru", "Ru", "Ru", "Ru", "B", "B", "B", "B", "B", "B", "B", "B", "B", "B", "B", "B", "Ru", "Ru", "Ru", "Ru", "Ru", "Ru", "B", "B", "B", "B", "B", "B", "B", "B", "B", "B", "B", "B", "Ru", "Ru", "Ru", "Ru", "Ru", "Ru", "B", "B", "B", "B", "B", "B", "B", "B", "B", "B", "B", "B", "Ru", "Ru", "Ru", "Ru", "Ru", "Ru", "B", "B", "B", "B", "B", "B", "Ag", "Ag", "Ag", "Ag", "Ag", "Ag", "Ag", "Ag", "Ag", "Ag", "Ag", "Ag", "Ag", "Ag", "Ag", "Ag", "Ag", "Ag", "Ag", "Ag", "Ag", "Ag", "Ag", "Ag", "Ag", "Ag", "Ag", "Ag", "Ag", "Ag", "Ag", "Ag"], "positions_angstrom": [[-1.672, -6.628, 5.5], [-1.672, -2.593, 5.5], [-1.672, -10.663, 5.5], [-4.396, -5.475, 5.5], [-4.396, -1.441, 5.5], [-4.396, -9.51, 5.5], [-2.494, -4.648, 5.904], [-2.494, -0.614, 5.904], [-2.494, -8.683, 5.904], [-5.218, -7.455, 5.906], [-5.218, -3.42, 5.906], [-5.218, -11.49, 5.906], [-0.543, -5.476, 6.182], [-0.543, -1.441, 6.182], [-0.543, -9.51, 6.182], [-3.267, -6.627, 6.18], [-3.267, -2.593, 6.18], [-3.267, -10.662, 6.18], [-0.165, -6.604, 7.791], [-0.165, -2.57, 7.791], [-0.165, -10.639, 7.791], [-2.888, -5.5, 7.791], [-2.888, -1.465, 7.791], [-2.888, -9.535, 7.791], [-0.932, -4.644, 8.297], [-0.932, -0.609, 8.297], [-0.932, -8.679, 8.297], [-3.655, -7.46, 8.296], [-3.655, -3.425, 8.296], [-3.655, -11.495, 8.296], [-4.43, -5.498, 8.753], [-4.43, -1.463, 8.753], [-4.43, -9.532, 8.753], [-1.707, -6.607, 8.753], [-1.707, -2.572, 8.753], [-1.707, -10.642, 8.753], [-4.103, -6.606, 10.226], [-4.098, -2.569, 10.238], [-4.102, -10.642, 10.227], [-1.377, -5.497, 10.226], [-1.374, -1.466, 10.238], [-1.378, -9.533, 10.226], [-4.88, -4.648, 10.691], [-4.87, -0.615, 10.711], [-4.879, -8.684, 10.689], [-2.158, -7.456, 10.688], [-2.149, -3.422, 10.71], [-2.159, -11.492, 10.689], [-2.93, -5.501, 11.182], [-2.92, -1.46, 11.206], [-2.927, -9.538, 11.18], [-0.205, -6.603, 11.183], [-0.197, -2.576, 11.209], [-0.207, -10.64, 11.184], [-2.574, -6.621, 12.743], [-2.566, -2.584, 12.756], [-2.566, -10.645, 12.74], [-5.29, -5.497, 12.738], [-5.288, -1.454, 12.754], [-5.298, -9.522, 12.74], [-3.344, -4.645, 13.108], [-3.342, -0.61, 13.18], [-3.351, -8.676, 13.104], [-0.632, -7.467, 13.104], [-0.622, -3.427, 13.183], [-0.623, -11.497, 13.11], [-1.437, -5.48, 13.504], [-1.427, -1.422, 13.519], [-1.436, -9.5, 13.533], [-4.162, -6.644, 13.529], [-4.15, -2.614, 13.521], [-4.161, -10.663, 13.502], [-7.36, -8.282, 15.544], [-4.823, -4.896, 15.552], [-4.976, -1.912, 15.569], [-4.817, -11.05, 15.636], [-10.083, -7.863, 15.544], [-7.543, -5.092, 15.637], [-7.699, -2.132, 15.567], [-7.546, -11.248, 15.552], [-6.127, -9.595, 17.702], [-6.132, -6.577, 17.641], [-6.212, -3.523, 17.682], [-6.216, -0.508, 17.705], [-3.408, -9.573, 17.642], [-3.404, -6.552, 17.702], [-3.493, -3.535, 17.705], [-3.488, -0.523, 17.679], [-4.81, -8.075, 19.779], [-4.81, -5.049, 19.779], [-4.81, -2.023, 19.779], [-4.81, -11.101, 19.779], [-7.533, -8.075, 19.779], [-7.533, -5.049, 19.779], [-7.533, -2.023, 19.779], [-7.533, -11.101, 19.779], [-6.172, -9.588, 21.817], [-6.172, -6.562, 21.817], [-6.172, -3.536, 21.817], [-6.172, -0.51, 21.817], [-3.448, -9.588, 21.817], [-3.448, -6.562, 21.817], [-3.448, -3.536, 21.817], [-3.448, -0.51, 21.817]]}, "structure_relaxed_by_DFT": {"cell_angstrom": [[-5.447, 0.0, 0.0], [0.0, -12.104, 0.0], [0.0, 0.0, 27.317]], "elements": ["B", "B", "B", "B", "B", "B", "Ru", "Ru", "Ru", "Ru", "Ru", "Ru", "B", "B", "B", "B", "B", "B", "B", "B", "B", "B", "B", "B", "Ru", "Ru", "Ru", "Ru", "Ru", "Ru", "B", "B", "B", "B", "B", "B", "B", "B", "B", "B", "B", "B", "Ru", "Ru", "Ru", "Ru", "Ru", "Ru", "B", "B", "B", "B", "B", "B", "B", "B", "B", "B", "B", "B", "Ru", "Ru", "Ru", "Ru", "Ru", "Ru", "B", "B", "B", "B", "B", "B", "Ag", "Ag", "Ag", "Ag", "Ag", "Ag", "Ag", "Ag", "Ag", "Ag", "Ag", "Ag", "Ag", "Ag", "Ag", "Ag", "Ag", "Ag", "Ag", "Ag", "Ag", "Ag", "Ag", "Ag", "Ag", "Ag", "Ag", "Ag", "Ag", "Ag", "Ag", "Ag"], "positions_angstrom": [[-1.672, -6.628, 5.5], [-1.672, -2.593, 5.5], [-1.672, -10.663, 5.5], [-4.396, -5.475, 5.5], [-4.396, -1.441, 5.5], [-4.396, -9.51, 5.5], [-2.494, -4.648, 5.904], [-2.494, -0.614, 5.904], [-2.494, -8.683, 5.904], [-5.218, -7.455, 5.906], [-5.218, -3.42, 5.906], [-5.218, -11.49, 5.906], [-0.543, -5.476, 6.182], [-0.543, -1.441, 6.182], [-0.543, -9.51, 6.182], [-3.267, -6.627, 6.18], [-3.267, -2.593, 6.18], [-3.267, -10.662, 6.18], [-0.165, -6.604, 7.791], [-0.165, -2.57, 7.791], [-0.165, -10.639, 7.791], [-2.888, -5.5, 7.791], [-2.888, -1.465, 7.791], [-2.888, -9.535, 7.791], [-0.932, -4.644, 8.297], [-0.932, -0.609, 8.297], [-0.932, -8.679, 8.297], [-3.655, -7.46, 8.296], [-3.655, -3.425, 8.296], [-3.655, -11.495, 8.296], [-4.43, -5.498, 8.753], [-4.43, -1.463, 8.753], [-4.43, -9.532, 8.753], [-1.707, -6.607, 8.753], [-1.707, -2.572, 8.753], [-1.707, -10.642, 8.753], [-4.093, -6.6, 10.228], [-4.091, -2.563, 10.236], [-4.093, -10.635, 10.227], [-1.37, -5.505, 10.228], [-1.368, -1.472, 10.236], [-1.37, -9.54, 10.228], [-4.875, -4.641, 10.692], [-4.868, -0.606, 10.712], [-4.873, -8.677, 10.696], [-2.15, -7.463, 10.696], [-2.145, -3.429, 10.712], [-2.152, -11.499, 10.692], [-2.917, -5.506, 11.189], [-2.912, -1.463, 11.204], [-2.913, -9.541, 11.183], [-0.189, -6.599, 11.183], [-0.189, -2.572, 11.204], [-0.194, -10.633, 11.189], [-2.56, -6.62, 12.748], [-2.552, -2.583, 12.745], [-2.551, -10.647, 12.743], [-5.274, -5.493, 12.743], [-5.275, -1.452, 12.745], [-5.283, -9.52, 12.748], [-3.321, -4.65, 13.076], [-3.32, -0.615, 13.13], [-3.326, -8.681, 13.076], [-0.603, -7.458, 13.076], [-0.597, -3.42, 13.13], [-0.598, -11.49, 13.076], [-1.4, -5.496, 13.536], [-1.39, -1.443, 13.551], [-1.405, -9.52, 13.572], [-4.129, -6.62, 13.572], [-4.114, -2.592, 13.551], [-4.124, -10.643, 13.536], [-7.379, -8.21, 15.537], [-4.799, -4.936, 15.536], [-4.889, -1.987, 15.61], [-4.794, -11.112, 15.639], [-10.103, -7.928, 15.536], [-7.518, -5.031, 15.64], [-7.612, -2.05, 15.609], [-7.521, -11.2, 15.536], [-6.131, -9.592, 17.654], [-6.132, -6.578, 17.612], [-6.176, -3.537, 17.664], [-6.182, -0.507, 17.689], [-3.409, -9.563, 17.611], [-3.408, -6.55, 17.654], [-3.458, -3.53, 17.69], [-3.453, -0.5, 17.664], [-4.802, -8.072, 19.722], [-4.802, -5.046, 19.722], [-4.802, -2.019, 19.722], [-4.802, -11.098, 19.722], [-7.526, -8.072, 19.722], [-7.526, -5.046, 19.722], [-7.526, -2.019, 19.722], [-7.526, -11.098, 19.722], [-6.164, -9.585, 21.76], [-6.164, -6.559, 21.76], [-6.164, -3.533, 21.76], [-6.164, -0.506, 21.76], [-3.441, -9.585, 21.76], [-3.441, -6.559, 21.76], [-3.441, -3.533, 21.76], [-3.441, -0.506, 21.76]]}, "notes_on_the_results": {"warnings": ["The first layer's atoms have moved sideways against one another by 1.1 Å in rms, so that layer has turned or rearranged under the rest of the film, and the results are for that structure. In PET-MAD this placing takes 2.15 J/m² to part, against a median of 2.14 for all 16."]}, "run_times": ["search of a film's placings with PET-MAD (104 atoms): 45 s on 16 vCPUs (Intel Xeon).", "r²SCAN+rVV10 relaxation of a slab, 5 runs (32 to 104 atoms): 20 to 260 s each on 16 vCPUs (AMD EPYC, Intel Xeon)."]}